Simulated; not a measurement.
{"formula": "LaAs2P3", "space_group": "P2_1/m", "property": "lattice thermal conductivity", "of": {"temperature_K": 600}, "method": {"name": "the phonons' Boltzmann equation with three-phonon, four-phonon and isotope scattering but none by electrons, and wave-like tunnelling between branches, on forces from r²SCAN", "program": "The DFT code, phono3py 4.13 and FourPhonon 1.3, with our own scripts for the force constants", "known_error": "In our test of r²SCAN near 300 K on 7 crystals with such strongly damped phonons, it was typically a factor of 1.4 from the measured value, and mostly too low. None of those was a metal or a magnet, or held hydrogen."}, "notes": ["As and P are ordered here on sites with like surroundings, over which a real sample may mix them at random. The conductivity is the ordered model's. Scattering by disorder is left out, so the disordered alloy's may be several times lower, above all where it mixes unlike masses.", "The conductivity is a mean over directions, for the perfect lattice as it is at 0 K, whether or not that survives to this temperature.", "The force constants were fitted to the forces in 118 randomly displaced supercells, without the long-range forces of Born charges, which need a gap.", "In r²SCAN the crystal has no gap, or one of under 0.1 eV. Heat that electrons carry, which is most of a good metal's, is left out, and so is their scattering of phonons. In our test, InAs, InSb and black phosphorus, whose calculated gaps are under 0.1 eV, came within 13% of their measured conductivities. Cu, TiC and θ-TaN came within 15% of the lattice's part in published calculations that have that scattering, but W was 4 times as high. Al was about 2 to 3.5 times as high as published even without it. TiN, HfN, TaC and NbC, which were checked for their high values, were 4 to 9 times as high as published lattice parts.", "The strongest bonds set the cubic forces' share, which says little of a loosely held atom.", "The carriers' medians are weighted by the heat that each mode carries, and that of the free path needn't be the product of the other two. These medians follow whichever modes still carry the heat, so more scattering can raise them.", "The carriers' speed along a direction is only its part that way, and the figures that name no direction are of the mean.", "Branches are counted from the lowest at each wavevector.", "The phonons' mesh has 605 wavevectors, and a listed mode's share of the heat is that of all its equivalent wavevectors together. The modes nearest Γ also stand for the longer waves that the mesh misses, so their shares, and those of the lowest frequencies, depend on the mesh. The four-phonon rates are sampled at random, so the lifetime and share of a mode that is scattered mostly that way can be far off.", "Tunnelling between branches is in the conductivity, and is left out of the shares of the heat and of the medians.", "The heat capacity and the diffusivity too are the vibrations' alone.", "The supercells' electrons are smeared by 0.2 eV, which weakens any anomaly that comes from the Fermi surface.", "Wavevectors q are in the reciprocal axes of the conventional cell."], "caution": "Some of these results are doubtful; see the notes after them.", "values": {"conductivity_W_per_m_K": 1.1, "conductivity_by_axis_W_per_m_K": {"a": 0.74, "b": 1.5, "c": 1.4}, "principal_conductivities_W_per_m_K": [0.36, 1.5, 1.6], "isotopically_pure_conductivity_W_per_m_K": 1.1, "conductivity_in_100_nm_grains_W_per_m_K": 0.99, "conductivity_by_axis_within_one_100_nm_grain_W_per_m_K": {"a": 0.61, "b": 1.4, "c": 1.2}, "frequency_below_which_heat_is_carried_in_100_nm_grains_cm-1": {"50%": 64, "90%": 210}, "percent_of_heat_by_the_lowest_three_branches_in_100_nm_grains": 43, "lattice_thermal_diffusivity_mm2_per_s": 0.63, "isochoric_heat_capacity_MJ_per_m3_K": 1.79, "heat_carriers": {"median_free_path_nm": 4.9, "median_speed_km_per_s": 2.2, "median_lifetime_ps": 2.3, "percent_of_heat_capacity_that_carries_half_the_heat": 1.6}, "heat_carriers_along_the_best_direction": {"median_speed_km_per_s": 2.3, "median_lifetime_ps": 4.2, "percent_of_heat_capacity_that_carries_half_the_heat": 0.36}, "heat_carriers_along_the_worst_direction": {"median_speed_km_per_s": 1.1, "median_lifetime_ps": 3.8, "percent_of_heat_capacity_that_carries_half_the_heat": 0.39}, "frequency_below_which_heat_is_carried_cm-1": {"50%": 56, "90%": 201}, "percent_of_heat_by_frequency_cm-1": {"0 to 50": 47, "50 to 100": 24, "100 to 150": 11, "150 to 200": 7, "200 to 250": 3, "250 to 300": 0, "300 to 350": 1, "350 to 400": 0, "400 to 450": 4, "over 450": 1}, "percent_of_heat_by_branch": {"1": 9, "2": 17, "3": 24, "4": 6, "5": 4, "6": 2, "7 to 36": 37}, "modes_that_carry_the_most_heat": [{"branch": 3, "at": "q = (0, 0, 1/11)", "equivalent_wavevectors": 2, "frequency_cm-1": 29, "speed_km_per_s": 5.3, "lifetime_ps": 25, "percent_of_heat": 5.6}, {"branch": 3, "at": "q = (1/11, 0, 0)", "equivalent_wavevectors": 2, "frequency_cm-1": 21, "speed_km_per_s": 4.6, "lifetime_ps": 21, "percent_of_heat": 4.4}, {"branch": 2, "at": "q = (0, 1/5, 1/11)", "equivalent_wavevectors": 4, "frequency_cm-1": 29, "speed_km_per_s": 3.4, "lifetime_ps": 15, "percent_of_heat": 3.0}, {"branch": 3, "at": "q = (1/11, 0, −1/11)", "equivalent_wavevectors": 2, "frequency_cm-1": 38, "speed_km_per_s": 5.3, "lifetime_ps": 7.8, "percent_of_heat": 2.0}, {"branch": 2, "at": "q = (0, 1/5, 0)", "equivalent_wavevectors": 2, "frequency_cm-1": 19, "speed_km_per_s": 2.8, "lifetime_ps": 18, "percent_of_heat": 1.6}, {"branch": 3, "at": "q = (1/11, 1/5, 0)", "equivalent_wavevectors": 4, "frequency_cm-1": 41, "speed_km_per_s": 3.7, "lifetime_ps": 6.4, "percent_of_heat": 1.5}, {"branch": 3, "at": "q = (0, 1/5, 1/11)", "equivalent_wavevectors": 4, "frequency_cm-1": 41, "speed_km_per_s": 4.3, "lifetime_ps": 4.7, "percent_of_heat": 1.5}, {"branch": 2, "at": "q = (1/11, 1/5, 0)", "equivalent_wavevectors": 4, "frequency_cm-1": 24, "speed_km_per_s": 2.7, "lifetime_ps": 11, "percent_of_heat": 1.4}], "heat_capacity_weighted_anharmonic_linewidth_percent_of_frequency": 4.5, "that_linewidth_without_four_phonon_scattering_percent": 2.6, "cubic_forces_at_classical_thermal_displacements_percent_of_harmonic": 26, "four_phonon_percent_of_heat_carrying_phonons_scattering": 31, "tunnelling_percent_of_conductivity": 16}, "structure": {"cell": {"a": 4.967, "b": 9.854, "c": 5.771, "beta": 107.26}, "sites": [["La", "2e", 0.0807, 0.25, 0.3861], ["As", "4f", 0.2785, 0.5517, 0.3778], ["P", "2e", 0.2837, 0.25, 0.9325], ["P", "4f", 0.3841, 0.593, 0.0219]], "relaxed_in": "r²SCAN", "starting_structure": "a calculated one, made by putting other elements into a structure from the Materials Project or the Crystallography Open Database and relaxing it with the learned potential PET-OMat"}, "ground_state": {"method": "r²SCAN", "program": "dft", "energy_above_hull_meV_per_atom": 11, "magnetic_order": "none"}, "notes_on_the_results": {"notes": ["The direction of the lowest principal value lies 17° from the normal to b and c.", "The conductivity would be 58% higher without four-phonon scattering, and unchanged in the relaxation-time approximation.", "Our own correction for the longest sound waves, which phono3py's mesh samples poorly, gives 10% of the conductivity.", "The grains' walls are taken to scatter every phonon. The conductivity in grains includes 0.19 W/(m K) of tunnelling, which was calculated again with the walls' scattering added to the modes' widths. The values by axis within one grain include tunnelling.", "Tunnelling isn't calculated again for the mean values without four-phonon scattering and with one isotope of each element, but is held at 0.18 W/(m K).", "By the fitted force constants, the lowest optical mode at Γ is 54 cm⁻¹, with 86% of its kinetic energy on La; and the lowest mode of the waves that double the cell, at q = (1/2, 0, 0), is 29 cm⁻¹, with 54% of its kinetic energy on As, 36% on La and 10% on P. Under 40 cm⁻¹ the fit can be off by tens of cm⁻¹, and can hide a weak instability. A mode can be low because its atoms are heavy, so these shares needn't show which atom is held most loosely.", "At 600 K its phonons are strongly damped. Heat then also shifts their frequencies, which is left out, and can change the value by a third or more.", "A separate calculation of its harmonic spectrum, by frozen waves, found no imaginary mode at its own wavevectors.", "The remaining notes are on the crystal's structure and ground state.", "The ground state's bands, in r²SCAN, touch or overlap only slightly, and that functional can close a real gap."]}, "run_times": {"this_property": ["Drawing of randomly displaced supercells: 2 s on 4 vCPUs (AMD EPYC).", "r²SCAN single point, 122 runs: from 13 s (36 atoms, 24 k-points) to 66 s (60 atoms, 48 k-points) on 16 vCPUs (AMD EPYC), summing to 59 min.", "phono3py and FourPhonon, phonon Boltzmann transport with three-phonon scattering and randomly sampled four-phonon processes, after a fit of force constants to given forces (12 atoms, 605 three-phonon q-points): 6.5 min on 16 vCPUs (AMD EPYC).", "Together these used 17 vCPU-hours."]}}